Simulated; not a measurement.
{"material": "amorphous Hf₀.₇Ge₀.₃O₂ on 4H-SiC", "family": "amorphous insulators on GaN and silicon carbide", "design": {"channel": "4H-SiC", "host": "Hf", "guest": "Ge", "share": 0.3, "nitrogen": 0}, "what": "band alignment of amorphous Hf₀.₇Ge₀.₃O₂ on 4H-SiC(0001)", "method": "The line-up is the mean of 10 stacks in r²SCAN, and the insulator's edges are the median of 6 vibrating cells in dielectric-dependent PBE0. All were quenched with the learned potential PET-MAD. The channel's edges are HSE06's, with spin–orbit coupling. The code is our DFT code, but for the channel's lattice and spin–orbit shift and the permittivity, which are VASP's. The interfaces are abrupt, with no interlayer. A stack has a gap if r²SCAN gives it over 0.3 eV at its one k-point. The others are averaged in, and the barriers are unsound if they are the majority. The optical permittivity is from r²SCAN in VASP.", "check_against_measurements": {"summary": "Barriers for holes were compared with 18 photoemission values from three groups, mostly of simple oxides on GaN. A change of insulator within one group's values was 0.63 eV off, against 1.03 eV for predicting no change, but among the metal oxides alone it was hardly better than predicting no change. Barriers for electrons failed the same check (1.6 eV off, no better than no change), and oxynitrides, the interface's own dipole and the other properties are unchecked.", "properties": {"barrier for holes": {"bar": "missed, with an error in a change of 0.63 eV, where 0.5 was allowed and predicting no change gives 1.03", "least_change_taken_as_resolved": "0.65 eV"}}, "failed": {"barrier for electrons": "an error in a change of 1.63 eV, against a bar of 0.50 and 1.60 for predicting no change"}}, "known_limit": "Against 12 measured cases on GaN and SiC, ten of this method's conduction edges were within about 0.8 eV, as often high as low. MgO's was about 3 eV too low, and that of an oxide of Al and Ti 1.5 eV too high. So a change in the barrier for electrons between insulators was no better than predicting none.", "caveats": ["By our own rule, a cell is partly crystallised if its cations' strongest Bragg peak is over half a perfect crystal's. Glassy ones have 0.15 to 0.4 of it, and some lie between.", "The hybrid's gaps of these glasses can miss those of real films by about 2 eV either way. Silica's is 9.9 eV against a measured 8.9 (Afanas'ev and Stesmans, 2000), and MgO's barriers on GaN are 2.3 eV for holes and 0.1 for electrons, against a measured 1.2 and 2.8 (Supardan and colleagues, 2019)."], "against_photoemission": "This very pair wasn't compared. In the check's HfO₂ on 4H-SiC, the insulator's conduction edge over the channel's valence edge is 0.23 eV above one group's measured value, and the barrier for holes is 0.57 eV above one group's measured value. This design may miss by another amount.", "percent_of_stacks_with_a_gap": 70.0, "channel_gap_ev": 3.137, "values": {"electron_barrier_ev": 0.836, "hole_barrier_ev": 2.082, "insulator_gap_ev": 6.054, "density_g_cm3": 7.316, "optical_permittivity": 3.675}, "standard_errors_of_sampling": {"electron_barrier_ev": 0.147, "hole_barrier_ev": 0.107, "insulator_gap_ev": 0.113, "density_g_cm3": 0.09, "optical_permittivity": 0.043}, "partly_crystallised_but_counted_with_the_rest": {"stacks": "0 of 10", "cells_of_the_glass": "0 of 6"}, "definitions": "The barrier for holes is the channel's valence edge less the insulator's, and that for electrons is the insulator's conduction edge less the channel's. By our own rule, the glass's valence edge passes over one filled level for every 20 anions, which in oxides usually puts it 0.2 to 0.7 eV under the highest, and with nitrogen can put it further. Its conduction edge passes over up to as many empty levels that are spread over fewer than ten atoms.", "run_times": ["r²SCAN and HSE06 on the channel's crystal in our DFT code (8 atoms): 8 s on 16 vCPUs (Intel Xeon).", "melt, quench and vibrations of the glass with PET-MAD, 6 runs (102 atoms): 838 to 933 s each on 4 vCPUs (Intel Xeon).", "r²SCAN relaxation of the glass in our DFT code, 6 runs (102 atoms): 213 to 309 s each on 16 vCPUs (AMD EPYC).", "levels of the glass in our DFT code, once with HSE06 and twice with dielectric-dependent PBE0, 6 runs (102 atoms): 456 to 827 s each on 16 vCPUs (AMD EPYC, Intel Xeon).", "melt and quench of the insulator on the channel with PET-MAD, 10 runs (279 atoms): 1,202 to 2,588 s each on 16 vCPUs (AMD EPYC, Intel Xeon).", "r²SCAN relaxation of the stack in our DFT code, 10 runs (375 atoms): 225 to 1,147 s each on 16 vCPUs (Intel Xeon)."]}